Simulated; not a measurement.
{"series": "A radical takes an atom from the surface (the etchant: Br; the atom's end groups: H; the atom's bonds to the solid: 3; the kind of bond: an end group's)", "what_changes": "the surface and its site", "about": "These values are gathered from the members' own records, and the series may have further members that aren't given here. A pair of members is compared in the methods that have both. The methods disagree on it if two put it in opposite orders, each by more than any stated margin, and it's otherwise too close to tell if one is within that margin. Signs are counted likewise. A percentage is null where the mean size is within the margin. Agreement between methods doesn't show that they're right.", "quantities": [{"quantity": "the barrier from the lowest earlier minimum on the surface to the saddle, in eV", "methods_and_checks": [{"for": ["4H-SiC(0001), with one H on each top Si atom; site 1; (*C)₃SiH; bond to H", "Ge(100)-(2×1), with one H on each dimer atom; site 1; (*Ge)₂(*GeH)GeH; bond to H", "Ge(111), with one H on each top Ge atom; site 1; (*Ge)₃GeH; bond to H", "Si(100)-(2×1), with one H on each dimer atom; site 1; (*Si)₂(*SiH)SiH; bond to H", "Si(110), with one H on each top Si atom; site 1; (*Si)(*SiH)₂SiH; bond to H", "Si(111), with one H on each top Si atom; site 1; (*Si)₃SiH; bond to H", "Si₀.₅Ge₀.₅(100)-(2×1), with one H on each dimer atom; site 1; (*Ge)₂(*SiH)GeH; bond to H"], "about": "Plane-wave PAW DFT on slabs in VASP 6.6.1, with no zero-point terms. A learned potential proposed the structures, r²SCAN+rVV10 converged them, and any other method is a single point on those. For five abstractions of H from silanes and germane by H or Br atoms in the gas, whose measured activation energies are 0.03 to 0.22 eV, r²SCAN+rVV10 and HSE06-D3(BJ) gave no barrier, and CCSD(T) on r²SCAN+rVV10's paths was 67% too low, so all missed our mark. These checks, and any counts of repeated searches, are from calculations in our DFT code, another code. The quickest 26 of 28 steps that were searched afresh in both codes had the same sort of outcome, though in one a search found only a part of the path. Their r²SCAN+rVV10 barriers and other energies differed by a mean 0.018 eV (under 2%), and by at most 0.05 eV but for two reaction energies (0.13 and 0.28 eV), whose searches probably found different products. The other 2 weren't compared. RPBE has no dispersion term, so can put a state that dispersion binds, as it does a large adsorbed molecule, far too high. The methods' agreement is therefore also counted without it. A value “on a cluster” is a hybrid's on the slab, corrected to the named method on a cluster that is cut from it, and so isn't independent of that hybrid's."}, {"for": ["Ge(110), with one H on each top Ge atom; site 1; (*Ge)(*GeH)₂GeH; bond to H"], "about": "Plane-wave PAW DFT on slabs in VASP 6.6.1, with no zero-point terms. A learned potential proposed the structures, r²SCAN+rVV10 converged them, and any other method is a single point on those. For five abstractions of H from silanes and germane by H or Br atoms in the gas, whose measured activation energies are 0.03 to 0.22 eV, r²SCAN+rVV10 and HSE06-D3(BJ) gave no barrier, and CCSD(T) on r²SCAN+rVV10's paths was 67% too low, so all missed our mark. These checks, and any counts of repeated searches, are from calculations in our DFT code, another code. The quickest 26 of 28 steps that were searched afresh in both codes had the same sort of outcome, though in one a search found only a part of the path. Their r²SCAN+rVV10 barriers and other energies differed by a mean 0.018 eV (under 2%), and by at most 0.05 eV but for two reaction energies (0.13 and 0.28 eV), whose searches probably found different products. The other 2 weren't compared. RPBE has no dispersion term, so can put a state that dispersion binds, as it does a large adsorbed molecule, far too high. The methods' agreement is therefore also counted without it."}], "members": [{"member": "4H-SiC(0001), with one H on each top Si atom; site 1; (*C)₃SiH; bond to H", "note": "The path rises with no saddle."}, {"member": "Ge(100)-(2×1), with one H on each dimer atom; site 1; (*Ge)₂(*GeH)GeH; bond to H", "note": "A path with no barrier was found. One of its states has no gap, and so no true spin state."}, {"member": "Ge(110), with one H on each top Ge atom; site 1; (*Ge)(*GeH)₂GeH; bond to H", "note": "The etchant first binds elsewhere (Ge50–Br85), so the path starts from there. Its path starts after some of the surface's atoms have changed their bonds, whose barrier wasn't calculated."}, {"member": "Ge(111), with one H on each top Ge atom; site 1; (*Ge)₃GeH; bond to H", "note": "A path with no barrier was found."}, {"member": "Si(100)-(2×1), with one H on each dimer atom; site 1; (*Si)₂(*SiH)SiH; bond to H", "note": "Its own record lists a doubt. Its saddle is very loose, or another motion's.", "r²SCAN+rVV10": 0.0, "HSE06-D3(BJ)": -0.02, "rev-vdW-DF2": 0.0, "RPBE": 0.02, "ωB97M-V on a cluster": -0.01}, {"member": "Si(110), with one H on each top Si atom; site 1; (*Si)(*SiH)₂SiH; bond to H", "note": "A path with no barrier was found."}, {"member": "Si(111), with one H on each top Si atom; site 1; (*Si)₃SiH; bond to H", "note": "Its own record lists a doubt. Its saddle is very loose, or another motion's.", "r²SCAN+rVV10": 0.0, "CCSD(T) on a cluster": 0.0, "HSE06-D3(BJ)": 0.0, "rev-vdW-DF2": 0.0, "RPBE": 0.01, "ωB97M-V on a cluster": 0.0}, {"member": "Si₀.₅Ge₀.₅(100)-(2×1), with one H on each dimer atom; site 1; (*Ge)₂(*SiH)GeH; bond to H", "note": "A path with no barrier was found."}], "agreement": {"margin": 0.03, "all methods but RPBE and ωB97M-V on a cluster and CCSD(T) on a cluster": {"on_each_member's_sign": {"agree": 0, "disagree": 0, "too_close_to_tell": 2}, "on_each_pair's_order": {"agree": 0, "disagree": 0, "too_close_to_tell": 1}}, "all methods": {"on_each_member's_sign": {"agree": 0, "disagree": 0, "too_close_to_tell": 2}, "on_each_pair's_order": {"agree": 0, "disagree": 0, "too_close_to_tell": 1}}, "HSE06-D3(BJ) against r²SCAN+rVV10": {"on_each_member's_sign": {"agree": 0, "disagree": 0, "too_close_to_tell": 2}, "on_each_pair's_order": {"agree": 0, "disagree": 0, "too_close_to_tell": 1}, "mean_difference": -0.01, "mean_absolute_difference_as_percent_of_the_mean_size": null, "mean_absolute_difference_in_changes_between_members_as_percent_of_their_mean_size": null}, "rev-vdW-DF2 against r²SCAN+rVV10": {"on_each_member's_sign": {"agree": 0, "disagree": 0, "too_close_to_tell": 2}, "on_each_pair's_order": {"agree": 0, "disagree": 0, "too_close_to_tell": 1}, "mean_difference": 0.0, "mean_absolute_difference_as_percent_of_the_mean_size": null, "mean_absolute_difference_in_changes_between_members_as_percent_of_their_mean_size": null}, "RPBE against r²SCAN+rVV10": {"on_each_member's_sign": {"agree": 0, "disagree": 0, "too_close_to_tell": 2}, "on_each_pair's_order": {"agree": 0, "disagree": 0, "too_close_to_tell": 1}, "mean_difference": 0.015, "mean_absolute_difference_as_percent_of_the_mean_size": null, "mean_absolute_difference_in_changes_between_members_as_percent_of_their_mean_size": null}, "ωB97M-V on a cluster against r²SCAN+rVV10": {"on_each_member's_sign": {"agree": 0, "disagree": 0, "too_close_to_tell": 2}, "on_each_pair's_order": {"agree": 0, "disagree": 0, "too_close_to_tell": 1}, "mean_difference": -0.005, "mean_absolute_difference_as_percent_of_the_mean_size": null, "mean_absolute_difference_in_changes_between_members_as_percent_of_their_mean_size": null}}}, {"quantity": "the largest rise on the whole way from the reactants to the products, any desorption included, in eV", "methods_and_checks": [{"for": ["4H-SiC(0001), with one H on each top Si atom; site 1; (*C)₃SiH; bond to H", "Ge(100)-(2×1), with one H on each dimer atom; site 1; (*Ge)₂(*GeH)GeH; bond to H", "Ge(111), with one H on each top Ge atom; site 1; (*Ge)₃GeH; bond to H", "Si(100)-(2×1), with one H on each dimer atom; site 1; (*Si)₂(*SiH)SiH; bond to H", "Si(110), with one H on each top Si atom; site 1; (*Si)(*SiH)₂SiH; bond to H", "Si(111), with one H on each top Si atom; site 1; (*Si)₃SiH; bond to H", "Si₀.₅Ge₀.₅(100)-(2×1), with one H on each dimer atom; site 1; (*Ge)₂(*SiH)GeH; bond to H"], "about": "Plane-wave PAW DFT on slabs in VASP 6.6.1, with no zero-point terms. A learned potential proposed the structures, r²SCAN+rVV10 converged them, and any other method is a single point on those. For five abstractions of H from silanes and germane by H or Br atoms in the gas, whose measured activation energies are 0.03 to 0.22 eV, r²SCAN+rVV10 and HSE06-D3(BJ) gave no barrier, and CCSD(T) on r²SCAN+rVV10's paths was 67% too low, so all missed our mark. These checks, and any counts of repeated searches, are from calculations in our DFT code, another code. The quickest 26 of 28 steps that were searched afresh in both codes had the same sort of outcome, though in one a search found only a part of the path. Their r²SCAN+rVV10 barriers and other energies differed by a mean 0.018 eV (under 2%), and by at most 0.05 eV but for two reaction energies (0.13 and 0.28 eV), whose searches probably found different products. The other 2 weren't compared. RPBE has no dispersion term, so can put a state that dispersion binds, as it does a large adsorbed molecule, far too high. The methods' agreement is therefore also counted without it. A value “on a cluster” is a hybrid's on the slab, corrected to the named method on a cluster that is cut from it, and so isn't independent of that hybrid's."}, {"for": ["Ge(110), with one H on each top Ge atom; site 1; (*Ge)(*GeH)₂GeH; bond to H"], "about": "Plane-wave PAW DFT on slabs in VASP 6.6.1, with no zero-point terms. A learned potential proposed the structures, r²SCAN+rVV10 converged them, and any other method is a single point on those. For five abstractions of H from silanes and germane by H or Br atoms in the gas, whose measured activation energies are 0.03 to 0.22 eV, r²SCAN+rVV10 and HSE06-D3(BJ) gave no barrier, and CCSD(T) on r²SCAN+rVV10's paths was 67% too low, so all missed our mark. These checks, and any counts of repeated searches, are from calculations in our DFT code, another code. The quickest 26 of 28 steps that were searched afresh in both codes had the same sort of outcome, though in one a search found only a part of the path. Their r²SCAN+rVV10 barriers and other energies differed by a mean 0.018 eV (under 2%), and by at most 0.05 eV but for two reaction energies (0.13 and 0.28 eV), whose searches probably found different products. The other 2 weren't compared. RPBE has no dispersion term, so can put a state that dispersion binds, as it does a large adsorbed molecule, far too high. The methods' agreement is therefore also counted without it."}], "members": [{"member": "4H-SiC(0001), with one H on each top Si atom; site 1; (*C)₃SiH; bond to H", "note": "No saddle was found. Its own record lists a doubt.", "r²SCAN+rVV10": 0.52, "CCSD(T) on a cluster": 0.46, "HSE06-D3(BJ)": 0.61, "rev-vdW-DF2": 0.57, "RPBE": 0.17, "ωB97M-V on a cluster": 0.57}, {"member": "Ge(100)-(2×1), with one H on each dimer atom; site 1; (*Ge)₂(*GeH)GeH; bond to H", "note": "A path with no barrier was found. The rise from the adsorbed complex is unknown. One of its states has no gap, and so no true spin state."}, {"member": "Ge(110), with one H on each top Ge atom; site 1; (*Ge)(*GeH)₂GeH; bond to H", "note": "The etchant first binds elsewhere (Ge50–Br85), so the path starts from there. Its path starts after some of the surface's atoms have changed their bonds, whose barrier wasn't calculated."}, {"member": "Ge(111), with one H on each top Ge atom; site 1; (*Ge)₃GeH; bond to H", "note": "No saddle was found. Its own record lists a doubt.", "r²SCAN+rVV10": 0.27, "CCSD(T) on a cluster": 0.15, "HSE06-D3(BJ)": 0.31, "rev-vdW-DF2": 0.28, "RPBE": 0.02, "ωB97M-V on a cluster": 0.15}, {"member": "Si(100)-(2×1), with one H on each dimer atom; site 1; (*Si)₂(*SiH)SiH; bond to H", "note": "Its own record lists a doubt.", "r²SCAN+rVV10": 0.3, "HSE06-D3(BJ)": 0.34, "rev-vdW-DF2": 0.36, "RPBE": 0.08, "ωB97M-V on a cluster": 0.16}, {"member": "Si(110), with one H on each top Si atom; site 1; (*Si)(*SiH)₂SiH; bond to H", "note": "No saddle was found. Its own record lists a doubt.", "r²SCAN+rVV10": 0.31, "CCSD(T) on a cluster": 0.13, "HSE06-D3(BJ)": 0.32, "rev-vdW-DF2": 0.36, "RPBE": 0.04, "ωB97M-V on a cluster": 0.16}, {"member": "Si(111), with one H on each top Si atom; site 1; (*Si)₃SiH; bond to H", "note": "Its own record lists a doubt.", "r²SCAN+rVV10": 0.3, "CCSD(T) on a cluster": 0.12, "HSE06-D3(BJ)": 0.31, "rev-vdW-DF2": 0.36, "RPBE": 0.08, "ωB97M-V on a cluster": 0.14}, {"member": "Si₀.₅Ge₀.₅(100)-(2×1), with one H on each dimer atom; site 1; (*Ge)₂(*SiH)GeH; bond to H", "note": "No saddle was found. Its own record lists a doubt.", "r²SCAN+rVV10": 0.28, "CCSD(T) on a cluster": 0.19, "HSE06-D3(BJ)": 0.33, "rev-vdW-DF2": 0.3, "RPBE": 0.0, "ωB97M-V on a cluster": 0.19}], "agreement": {"margin": 0.03, "all methods but CCSD(T) on a cluster and RPBE and ωB97M-V on a cluster": {"on_each_member's_sign": {"agree": 6, "disagree": 0}, "on_each_pair's_order": {"agree": 5, "disagree": 0, "too_close_to_tell": 10}}, "all methods": {"on_each_member's_sign": {"agree": 4, "disagree": 0, "too_close_to_tell": 2}, "on_each_pair's_order": {"agree": 5, "disagree": 2, "too_close_to_tell": 8}}, "HSE06-D3(BJ) against r²SCAN+rVV10": {"on_each_member's_sign": {"agree": 6, "disagree": 0}, "on_each_pair's_order": {"agree": 5, "disagree": 0, "too_close_to_tell": 10}, "mean_difference": 0.04, "mean_absolute_difference_as_percent_of_the_mean_size": 12.1, "mean_absolute_difference_in_changes_between_members_as_percent_of_their_mean_size": 38.8}, "rev-vdW-DF2 against r²SCAN+rVV10": {"on_each_member's_sign": {"agree": 6, "disagree": 0}, "on_each_pair's_order": {"agree": 6, "disagree": 0, "too_close_to_tell": 9}, "mean_difference": 0.0417, "mean_absolute_difference_as_percent_of_the_mean_size": 12.6, "mean_absolute_difference_in_changes_between_members_as_percent_of_their_mean_size": 27.6}, "RPBE against r²SCAN+rVV10": {"on_each_member's_sign": {"agree": 4, "disagree": 0, "too_close_to_tell": 2}, "on_each_pair's_order": {"agree": 5, "disagree": 0, "too_close_to_tell": 10}, "mean_difference": -0.265, "mean_absolute_difference_as_percent_of_the_mean_size": 80.3, "mean_absolute_difference_in_changes_between_members_as_percent_of_their_mean_size": 63.4}, "ωB97M-V on a cluster against r²SCAN+rVV10": {"on_each_member's_sign": {"agree": 6, "disagree": 0}, "on_each_pair's_order": {"agree": 5, "disagree": 0, "too_close_to_tell": 10}, "mean_difference": -0.102, "mean_absolute_difference_as_percent_of_the_mean_size": 35.9, "mean_absolute_difference_in_changes_between_members_as_percent_of_their_mean_size": 93.3}, "CCSD(T) on a cluster against r²SCAN+rVV10": {"on_each_member's_sign": {"agree": 5, "disagree": 0}, "on_each_pair's_order": {"agree": 4, "disagree": 0, "too_close_to_tell": 6}, "mean_difference": -0.126, "mean_absolute_difference_as_percent_of_the_mean_size": 37.5, "mean_absolute_difference_in_changes_between_members_as_percent_of_their_mean_size": 62.3}}}, {"quantity": "the saddle's energy from the gas, in eV", "methods_and_checks": [{"for": ["4H-SiC(0001), with one H on each top Si atom; site 1; (*C)₃SiH; bond to H", "Ge(100)-(2×1), with one H on each dimer atom; site 1; (*Ge)₂(*GeH)GeH; bond to H", "Ge(111), with one H on each top Ge atom; site 1; (*Ge)₃GeH; bond to H", "Si(100)-(2×1), with one H on each dimer atom; site 1; (*Si)₂(*SiH)SiH; bond to H", "Si(110), with one H on each top Si atom; site 1; (*Si)(*SiH)₂SiH; bond to H", "Si(111), with one H on each top Si atom; site 1; (*Si)₃SiH; bond to H", "Si₀.₅Ge₀.₅(100)-(2×1), with one H on each dimer atom; site 1; (*Ge)₂(*SiH)GeH; bond to H"], "about": "Plane-wave PAW DFT on slabs in VASP 6.6.1, with no zero-point terms. A learned potential proposed the structures, r²SCAN+rVV10 converged them, and any other method is a single point on those. For five abstractions of H from silanes and germane by H or Br atoms in the gas, whose measured activation energies are 0.03 to 0.22 eV, r²SCAN+rVV10 and HSE06-D3(BJ) gave no barrier, and CCSD(T) on r²SCAN+rVV10's paths was 67% too low, so all missed our mark. These checks, and any counts of repeated searches, are from calculations in our DFT code, another code. The quickest 26 of 28 steps that were searched afresh in both codes had the same sort of outcome, though in one a search found only a part of the path. Their r²SCAN+rVV10 barriers and other energies differed by a mean 0.018 eV (under 2%), and by at most 0.05 eV but for two reaction energies (0.13 and 0.28 eV), whose searches probably found different products. The other 2 weren't compared. RPBE has no dispersion term, so can put a state that dispersion binds, as it does a large adsorbed molecule, far too high. The methods' agreement is therefore also counted without it. A value “on a cluster” is a hybrid's on the slab, corrected to the named method on a cluster that is cut from it, and so isn't independent of that hybrid's."}, {"for": ["Ge(110), with one H on each top Ge atom; site 1; (*Ge)(*GeH)₂GeH; bond to H"], "about": "Plane-wave PAW DFT on slabs in VASP 6.6.1, with no zero-point terms. A learned potential proposed the structures, r²SCAN+rVV10 converged them, and any other method is a single point on those. For five abstractions of H from silanes and germane by H or Br atoms in the gas, whose measured activation energies are 0.03 to 0.22 eV, r²SCAN+rVV10 and HSE06-D3(BJ) gave no barrier, and CCSD(T) on r²SCAN+rVV10's paths was 67% too low, so all missed our mark. These checks, and any counts of repeated searches, are from calculations in our DFT code, another code. The quickest 26 of 28 steps that were searched afresh in both codes had the same sort of outcome, though in one a search found only a part of the path. Their r²SCAN+rVV10 barriers and other energies differed by a mean 0.018 eV (under 2%), and by at most 0.05 eV but for two reaction energies (0.13 and 0.28 eV), whose searches probably found different products. The other 2 weren't compared. RPBE has no dispersion term, so can put a state that dispersion binds, as it does a large adsorbed molecule, far too high. The methods' agreement is therefore also counted without it."}], "members": [{"member": "4H-SiC(0001), with one H on each top Si atom; site 1; (*C)₃SiH; bond to H", "note": "The path rises with no saddle."}, {"member": "Ge(100)-(2×1), with one H on each dimer atom; site 1; (*Ge)₂(*GeH)GeH; bond to H", "note": "A path with no barrier was found. One of its states has no gap, and so no true spin state."}, {"member": "Ge(110), with one H on each top Ge atom; site 1; (*Ge)(*GeH)₂GeH; bond to H", "note": "The etchant first binds elsewhere (Ge50–Br85), so the path starts from there. Its path starts after some of the surface's atoms have changed their bonds, whose barrier wasn't calculated."}, {"member": "Ge(111), with one H on each top Ge atom; site 1; (*Ge)₃GeH; bond to H", "note": "A path with no barrier was found."}, {"member": "Si(100)-(2×1), with one H on each dimer atom; site 1; (*Si)₂(*SiH)SiH; bond to H", "note": "Its own record lists a doubt. Its saddle is very loose, or another motion's.", "r²SCAN+rVV10": -0.81, "HSE06-D3(BJ)": -0.84, "rev-vdW-DF2": -0.87, "RPBE": -0.58, "ωB97M-V on a cluster": -0.43}, {"member": "Si(110), with one H on each top Si atom; site 1; (*Si)(*SiH)₂SiH; bond to H", "note": "A path with no barrier was found."}, {"member": "Si(111), with one H on each top Si atom; site 1; (*Si)₃SiH; bond to H", "note": "Its own record lists a doubt. Its saddle is very loose, or another motion's.", "r²SCAN+rVV10": -0.81, "CCSD(T) on a cluster": -0.5, "HSE06-D3(BJ)": -0.82, "rev-vdW-DF2": -0.87, "RPBE": -0.6, "ωB97M-V on a cluster": -0.46}, {"member": "Si₀.₅Ge₀.₅(100)-(2×1), with one H on each dimer atom; site 1; (*Ge)₂(*SiH)GeH; bond to H", "note": "A path with no barrier was found."}], "agreement": {"margin": 0.03, "all methods but RPBE and ωB97M-V on a cluster and CCSD(T) on a cluster": {"on_each_member's_sign": {"agree": 2, "disagree": 0}, "on_each_pair's_order": {"agree": 0, "disagree": 0, "too_close_to_tell": 1}}, "all methods": {"on_each_member's_sign": {"agree": 2, "disagree": 0}, "on_each_pair's_order": {"agree": 0, "disagree": 0, "too_close_to_tell": 1}}, "HSE06-D3(BJ) against r²SCAN+rVV10": {"on_each_member's_sign": {"agree": 2, "disagree": 0}, "on_each_pair's_order": {"agree": 0, "disagree": 0, "too_close_to_tell": 1}, "mean_difference": -0.02, "mean_absolute_difference_as_percent_of_the_mean_size": 2.5, "mean_absolute_difference_in_changes_between_members_as_percent_of_their_mean_size": null}, "rev-vdW-DF2 against r²SCAN+rVV10": {"on_each_member's_sign": {"agree": 2, "disagree": 0}, "on_each_pair's_order": {"agree": 0, "disagree": 0, "too_close_to_tell": 1}, "mean_difference": -0.06, "mean_absolute_difference_as_percent_of_the_mean_size": 7.4, "mean_absolute_difference_in_changes_between_members_as_percent_of_their_mean_size": null}, "RPBE against r²SCAN+rVV10": {"on_each_member's_sign": {"agree": 2, "disagree": 0}, "on_each_pair's_order": {"agree": 0, "disagree": 0, "too_close_to_tell": 1}, "mean_difference": 0.22, "mean_absolute_difference_as_percent_of_the_mean_size": 27.2, "mean_absolute_difference_in_changes_between_members_as_percent_of_their_mean_size": null}, "ωB97M-V on a cluster against r²SCAN+rVV10": {"on_each_member's_sign": {"agree": 2, "disagree": 0}, "on_each_pair's_order": {"agree": 0, "disagree": 0, "too_close_to_tell": 1}, "mean_difference": 0.365, "mean_absolute_difference_as_percent_of_the_mean_size": 45.1, "mean_absolute_difference_in_changes_between_members_as_percent_of_their_mean_size": null}}}, {"quantity": "the adsorption energy, in eV", "methods_and_checks": ["Plane-wave PAW DFT on slabs in VASP 6.6.1, with no zero-point terms. A learned potential proposed the structures, r²SCAN+rVV10 converged them, and any other method is a single point on those. For five abstractions of H from silanes and germane by H or Br atoms in the gas, whose measured activation energies are 0.03 to 0.22 eV, r²SCAN+rVV10 and HSE06-D3(BJ) gave no barrier, and CCSD(T) on r²SCAN+rVV10's paths was 67% too low, so all missed our mark. These checks, and any counts of repeated searches, are from calculations in our DFT code, another code. The quickest 26 of 28 steps that were searched afresh in both codes had the same sort of outcome, though in one a search found only a part of the path. Their r²SCAN+rVV10 barriers and other energies differed by a mean 0.018 eV (under 2%), and by at most 0.05 eV but for two reaction energies (0.13 and 0.28 eV), whose searches probably found different products. The other 2 weren't compared. RPBE has no dispersion term, so can put a state that dispersion binds, as it does a large adsorbed molecule, far too high. The methods' agreement is therefore also counted without it. A value “on a cluster” is a hybrid's on the slab, corrected to the named method on a cluster that is cut from it, and so isn't independent of that hybrid's."], "members": [{"member": "4H-SiC(0001), with one H on each top Si atom; site 1; (*C)₃SiH; bond to H", "note": "Its own record lists a doubt.", "r²SCAN+rVV10": -0.58, "CCSD(T) on a cluster": -0.28, "HSE06-D3(BJ)": -0.6, "rev-vdW-DF2": -0.65, "RPBE": -0.3, "ωB97M-V on a cluster": -0.29}, {"member": "Ge(100)-(2×1), with one H on each dimer atom; site 1; (*Ge)₂(*GeH)GeH; bond to H", "note": "Its own record lists a doubt. One of its states has no gap, and so no true spin state. It rests on a state in which the gas has taken part of an electron from the slab with no covalent bond, which semilocal DFT probably puts too low.", "r²SCAN+rVV10": -1.36, "HSE06-D3(BJ)": -1.17, "rev-vdW-DF2": -1.69, "RPBE": -1.04}], "agreement": {"margin": 0.03, "all methods but CCSD(T) on a cluster and RPBE and ωB97M-V on a cluster": {"on_each_member's_sign": {"agree": 2, "disagree": 0}, "on_each_pair's_order": {"agree": 1, "disagree": 0}}, "all methods": {"on_each_member's_sign": {"agree": 2, "disagree": 0}, "on_each_pair's_order": {"agree": 1, "disagree": 0}}, "HSE06-D3(BJ) against r²SCAN+rVV10": {"on_each_member's_sign": {"agree": 2, "disagree": 0}, "on_each_pair's_order": {"agree": 1, "disagree": 0}, "mean_difference": 0.085, "mean_absolute_difference_as_percent_of_the_mean_size": 10.8, "mean_absolute_difference_in_changes_between_members_as_percent_of_their_mean_size": 26.9}, "rev-vdW-DF2 against r²SCAN+rVV10": {"on_each_member's_sign": {"agree": 2, "disagree": 0}, "on_each_pair's_order": {"agree": 1, "disagree": 0}, "mean_difference": -0.2, "mean_absolute_difference_as_percent_of_the_mean_size": 20.6, "mean_absolute_difference_in_changes_between_members_as_percent_of_their_mean_size": 33.3}, "RPBE against r²SCAN+rVV10": {"on_each_member's_sign": {"agree": 2, "disagree": 0}, "on_each_pair's_order": {"agree": 1, "disagree": 0}, "mean_difference": 0.3, "mean_absolute_difference_as_percent_of_the_mean_size": 30.9, "mean_absolute_difference_in_changes_between_members_as_percent_of_their_mean_size": 5.1}}}, {"quantity": "the reaction energy, in eV", "methods_and_checks": [{"for": ["4H-SiC(0001), with one H on each top Si atom; site 1; (*C)₃SiH; bond to H", "Ge(100)-(2×1), with one H on each dimer atom; site 1; (*Ge)₂(*GeH)GeH; bond to H", "Ge(111), with one H on each top Ge atom; site 1; (*Ge)₃GeH; bond to H", "Si(100)-(2×1), with one H on each dimer atom; site 1; (*Si)₂(*SiH)SiH; bond to H", "Si(110), with one H on each top Si atom; site 1; (*Si)(*SiH)₂SiH; bond to H", "Si(111), with one H on each top Si atom; site 1; (*Si)₃SiH; bond to H", "Si₀.₅Ge₀.₅(100)-(2×1), with one H on each dimer atom; site 1; (*Ge)₂(*SiH)GeH; bond to H"], "about": "Plane-wave PAW DFT on slabs in VASP 6.6.1, with no zero-point terms. A learned potential proposed the structures, r²SCAN+rVV10 converged them, and any other method is a single point on those. For five abstractions of H from silanes and germane by H or Br atoms in the gas, whose measured activation energies are 0.03 to 0.22 eV, r²SCAN+rVV10 and HSE06-D3(BJ) gave no barrier, and CCSD(T) on r²SCAN+rVV10's paths was 67% too low, so all missed our mark. These checks, and any counts of repeated searches, are from calculations in our DFT code, another code. The quickest 26 of 28 steps that were searched afresh in both codes had the same sort of outcome, though in one a search found only a part of the path. Their r²SCAN+rVV10 barriers and other energies differed by a mean 0.018 eV (under 2%), and by at most 0.05 eV but for two reaction energies (0.13 and 0.28 eV), whose searches probably found different products. The other 2 weren't compared. RPBE has no dispersion term, so can put a state that dispersion binds, as it does a large adsorbed molecule, far too high. The methods' agreement is therefore also counted without it. A value “on a cluster” is a hybrid's on the slab, corrected to the named method on a cluster that is cut from it, and so isn't independent of that hybrid's."}, {"for": ["Ge(110), with one H on each top Ge atom; site 1; (*Ge)(*GeH)₂GeH; bond to H"], "about": "Plane-wave PAW DFT on slabs in VASP 6.6.1, with no zero-point terms. A learned potential proposed the structures, r²SCAN+rVV10 converged them, and any other method is a single point on those. For five abstractions of H from silanes and germane by H or Br atoms in the gas, whose measured activation energies are 0.03 to 0.22 eV, r²SCAN+rVV10 and HSE06-D3(BJ) gave no barrier, and CCSD(T) on r²SCAN+rVV10's paths was 67% too low, so all missed our mark. These checks, and any counts of repeated searches, are from calculations in our DFT code, another code. The quickest 26 of 28 steps that were searched afresh in both codes had the same sort of outcome, though in one a search found only a part of the path. Their r²SCAN+rVV10 barriers and other energies differed by a mean 0.018 eV (under 2%), and by at most 0.05 eV but for two reaction energies (0.13 and 0.28 eV), whose searches probably found different products. The other 2 weren't compared. RPBE has no dispersion term, so can put a state that dispersion binds, as it does a large adsorbed molecule, far too high. The methods' agreement is therefore also counted without it."}], "members": [{"member": "4H-SiC(0001), with one H on each top Si atom; site 1; (*C)₃SiH; bond to H", "note": "Its own record lists a doubt.", "r²SCAN+rVV10": -0.07, "CCSD(T) on a cluster": 0.19, "HSE06-D3(BJ)": 0.02, "rev-vdW-DF2": -0.07, "RPBE": -0.14, "ωB97M-V on a cluster": 0.28}, {"member": "Ge(100)-(2×1), with one H on each dimer atom; site 1; (*Ge)₂(*GeH)GeH; bond to H", "note": "Its own record lists a doubt. One of its states has no gap, and so no true spin state.", "r²SCAN+rVV10": -0.84, "CCSD(T) on a cluster": -0.69, "HSE06-D3(BJ)": -0.82, "rev-vdW-DF2": -0.92, "RPBE": -0.92, "ωB97M-V on a cluster": -0.7}, {"member": "Ge(110), with one H on each top Ge atom; site 1; (*Ge)(*GeH)₂GeH; bond to H", "note": "Its own record lists a doubt. Its path starts after some of the surface's atoms have changed their bonds, whose barrier wasn't calculated.", "r²SCAN+rVV10": -0.85, "HSE06-D3(BJ)": -0.8, "rev-vdW-DF2": -0.94, "RPBE": -0.95}, {"member": "Ge(111), with one H on each top Ge atom; site 1; (*Ge)₃GeH; bond to H", "note": "Its own record lists a doubt.", "r²SCAN+rVV10": -0.84, "CCSD(T) on a cluster": -0.69, "HSE06-D3(BJ)": -0.8, "rev-vdW-DF2": -0.9, "RPBE": -0.91, "ωB97M-V on a cluster": -0.69}, {"member": "Si(100)-(2×1), with one H on each dimer atom; site 1; (*Si)₂(*SiH)SiH; bond to H", "note": "Its own record lists a doubt.", "r²SCAN+rVV10": -0.51, "HSE06-D3(BJ)": -0.51, "rev-vdW-DF2": -0.52, "RPBE": -0.52, "ωB97M-V on a cluster": -0.27}, {"member": "Si(110), with one H on each top Si atom; site 1; (*Si)(*SiH)₂SiH; bond to H", "note": "Its own record lists a doubt.", "r²SCAN+rVV10": -0.52, "CCSD(T) on a cluster": -0.39, "HSE06-D3(BJ)": -0.52, "rev-vdW-DF2": -0.52, "RPBE": -0.54, "ωB97M-V on a cluster": -0.32}, {"member": "Si(111), with one H on each top Si atom; site 1; (*Si)₃SiH; bond to H", "note": "Its own record lists a doubt.", "r²SCAN+rVV10": -0.51, "CCSD(T) on a cluster": -0.38, "HSE06-D3(BJ)": -0.52, "rev-vdW-DF2": -0.51, "RPBE": -0.52, "ωB97M-V on a cluster": -0.32}, {"member": "Si₀.₅Ge₀.₅(100)-(2×1), with one H on each dimer atom; site 1; (*Ge)₂(*SiH)GeH; bond to H", "note": "Its own record lists a doubt.", "r²SCAN+rVV10": -0.83, "CCSD(T) on a cluster": -0.69, "HSE06-D3(BJ)": -0.81, "rev-vdW-DF2": -0.88, "RPBE": -0.89, "ωB97M-V on a cluster": -0.69}], "agreement": {"margin": 0.03, "all methods but CCSD(T) on a cluster and RPBE and ωB97M-V on a cluster": {"on_each_member's_sign": {"agree": 7, "disagree": 0, "too_close_to_tell": 1}, "on_each_pair's_order": {"agree": 19, "disagree": 0, "too_close_to_tell": 9}}, "all methods": {"on_each_member's_sign": {"agree": 7, "disagree": 1}, "on_each_pair's_order": {"agree": 19, "disagree": 0, "too_close_to_tell": 9}}, "HSE06-D3(BJ) against r²SCAN+rVV10": {"on_each_member's_sign": {"agree": 7, "disagree": 0, "too_close_to_tell": 1}, "on_each_pair's_order": {"agree": 19, "disagree": 0, "too_close_to_tell": 9}, "mean_difference": 0.0262, "mean_absolute_difference_as_percent_of_the_mean_size": 4.6, "mean_absolute_difference_in_changes_between_members_as_percent_of_their_mean_size": 12.7}, "rev-vdW-DF2 against r²SCAN+rVV10": {"on_each_member's_sign": {"agree": 8, "disagree": 0}, "on_each_pair's_order": {"agree": 19, "disagree": 0, "too_close_to_tell": 9}, "mean_difference": -0.0363, "mean_absolute_difference_as_percent_of_the_mean_size": 5.8, "mean_absolute_difference_in_changes_between_members_as_percent_of_their_mean_size": 14.9}, "RPBE against r²SCAN+rVV10": {"on_each_member's_sign": {"agree": 8, "disagree": 0}, "on_each_pair's_order": {"agree": 19, "disagree": 0, "too_close_to_tell": 9}, "mean_difference": -0.0525, "mean_absolute_difference_as_percent_of_the_mean_size": 8.5, "mean_absolute_difference_in_changes_between_members_as_percent_of_their_mean_size": 13.6}, "ωB97M-V on a cluster against r²SCAN+rVV10": {"on_each_member's_sign": {"agree": 6, "disagree": 1}, "on_each_pair's_order": {"agree": 15, "disagree": 0, "too_close_to_tell": 6}, "mean_difference": 0.201, "mean_absolute_difference_as_percent_of_the_mean_size": 34.2, "mean_absolute_difference_in_changes_between_members_as_percent_of_their_mean_size": 26.7}, "CCSD(T) on a cluster against r²SCAN+rVV10": {"on_each_member's_sign": {"agree": 5, "disagree": 1}, "on_each_pair's_order": {"agree": 11, "disagree": 0, "too_close_to_tell": 4}, "mean_difference": 0.16, "mean_absolute_difference_as_percent_of_the_mean_size": 26.6, "mean_absolute_difference_in_changes_between_members_as_percent_of_their_mean_size": 14.0}}}]}